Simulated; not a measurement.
{"formula": "RuO2F2", "space_group": "P4_12_12", "property": "magnetic ground state among collinear orders", "method": {"name": "r²SCAN", "program": "dft", "known_error": "On oxides and halides that come out as metals without a U in our tests, it told rightly whether a magnet has a net moment or is an antiferromagnet in 25 of 44, and gave moments to 32 of 38 that have no magnetic order. Its competing phases and elements may have used any of our builds. Put on one zero, their energies agreed within 0.13 meV per atom in nine of ten, but about one magnetic run in fifty ended in another state."}, "notes": ["This is the lowest state found from ten collinear starts."], "structure": {"cell": {"a": 5.141, "c": 8.988}, "sites": [["Ru", "4a", 0.1456, 0.1456, 0], ["O", "8b", 0.0534, 0.6922, 0.3587], ["F", "8b", 0.0808, 0.8332, 0.8995]], "relaxed_in": "r²SCAN", "starting_structure": "a calculated one from the Open Quantum Materials Database"}, "values": {"magnetic_order": "none", "kind_of_order_is_decided_in_this_method": true, "net_moment_μB_per_formula_unit": 0.0}, "ground_state": {"method": "r²SCAN", "program": "dft", "energy_above_hull_meV_per_atom": 99}}